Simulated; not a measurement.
{"formula": "MnFe2Pt5", "space_group": "Cmmm", "property": "electric field gradients and quadrupole couplings", "method": {"name": "r²SCAN", "program": "dft", "known_error": "These runs use the DFT code's usual PAW data, as the ground state did."}, "notes": ["The gradients are for atoms at rest. Vzz is the tensor's principal value of largest size. A coupling is the size of eQVzz/h, for the isotope's tabulated quadrupole moment Q (Stone, IAEA, INDC(NDS)-0833, 2021). A site's number counts its element's sites in the structure's order.", "Spin–orbit coupling is left out, which can move the gradients at and beside Pt. In our tests it moved some heavy elements' by next to nothing, and Bi's in Bi₂Se₃ by over half.", "The gradients are those of the magnetic state, whose order, uneven filling of the orbitals or slight distortion can give a site a gradient or an asymmetry that the structure's symmetry forbids. Where it makes a site's atoms differ, the largest is given. An NQR line leaves out the hyperfine field of that order, which would split it.", "The remaining notes are on the crystal's structure and ground state.", "r²SCAN puts the magnetic metals Cr, Fe and Co too low in energy beside many of their compounds, so one that has been made can seem unstable, most of all where that element is among its competing phases.", "r²SCAN can give a metal moments that are too large, or that the real one lacks, and can choose the wrong order."], "caution": "Some of these results are doubtful; see the notes after them.", "values": {"sites": {"Mn": {"Vzz_1e21_V_per_m2": 3.11, "asymmetry": 0.69, "isotope": "55Mn", "quadrupole_coupling_size_MHz": 24.8, "highest_NQR_line_MHz": 6.92}, "Fe": {"Vzz_1e21_V_per_m2": 1.82, "asymmetry": 0.06}, "Pt1": {"Vzz_1e21_V_per_m2": 9.37, "asymmetry": 0.14, "Vzz_axis": "along c"}, "Pt2": {"Vzz_1e21_V_per_m2": -9.33, "asymmetry": 0.69, "Vzz_axis": "at 27° to its shortest bond (to Pt)"}, "Pt3": {"Vzz_1e21_V_per_m2": -7.34, "asymmetry": 0.84, "Vzz_axis": "along c"}}}, "structure": {"cell": {"a": 7.558, "b": 7.825, "c": 3.922}, "sites": [["Mn", "2a", 0, 0, 0], ["Fe", "4j", 0, 0.2604, 0.5], ["Pt", "2b", 0.5, 0, 0], ["Pt", "4e", 0.25, 0.25, 0], ["Pt", "4h", 0.2361, 0, 0.5]], "relaxed_in": "r²SCAN", "starting_structure": "a calculated one from the Open Quantum Materials Database"}, "ground_state": {"method": "r²SCAN", "program": "dft", "energy_above_hull_meV_per_atom": 14, "magnetic_order": "antiferromagnetic"}, "notes_on_the_results": {"notes": ["By Löwdin's projections in the DFT code, Pt1's d orbitals hold 9.04 electrons, and dxy + dx²−y² − (dxz + dyz)/2 − dz² is −0.05, with z along the axis of Vzz; Pt2's d orbitals hold 9.05 electrons, and dxy + dx²−y² − (dxz + dyz)/2 − dz² is +0.05, with z along the axis of Vzz; Pt3's d orbitals hold 9.06 electrons, and dxy + dx²−y² − (dxz + dyz)/2 − dz² is +0.02, with z along the axis of Vzz. These counts move charge from anions to cations, so they compare only between sites with like neighbours, and to about 0.03 electron. A positive imbalance makes Vzz more positive, but uneven p orbitals, which aren't counted, often outweigh it.", "The gradient at Pt1, Pt2 and Pt3 is what is left of large parts that cancel.", "At Mn and Fe, a coarser mesh of k-points may change the gradient by up to a quarter, or by 0.04 × 10²¹ V/m² where it is small.", "We haven't compared a gradient at Pt1, Pt2 and Pt3 with measurement, so the known error doesn't cover it.", "Where the asymmetry is near 1, Vzz's sign and axis say little."]}, "run_times": {"this_property": ["r²SCAN single point with electric field gradients (16 atoms, 792 k-points, spin-polarised): 2.4 min on 16 vCPUs (Intel Xeon).", "r²SCAN single point with electric field gradients on a coarser k-mesh as a check (16 atoms, 400 k-points, spin-polarised): 3.0 min on 16 vCPUs (Intel Xeon).", "r²SCAN single point (16 atoms, 400 k-points, spin-polarised): 88 s on 16 vCPUs (Intel Xeon).", "Together these used 1.8 vCPU-hours."]}}